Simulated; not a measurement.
{"formula": "C14H12N2S4", "space_group": "P2_1/c", "property": "spin–orbit splittings at the band edges", "method": {"name": "r²SCAN with spin–orbit coupling", "program": "dft", "known_error": "In our tests on 11 semiconductors with no atom heavier than tellurium, r²SCAN's split-off energies were typically 5% under the measured ones (in Carrier and Wei, arXiv:cond-mat/0403409), while its gaps are usually too narrow, and its spin splittings have had only one test against measurement (Sakano et al., arXiv:1205.3005)."}, "notes": ["The bands, and so the gap, were made self-consistent with spin–orbit coupling, with no atom moved.", "The crystal has an inversion, which with time reversal keeps every level twofold, so no band's spins are split.", "Coordinates of k are in the reciprocal axes of the conventional cell.", "The remaining notes are on the crystal's structure and ground state.", "In a crystal of molecules, the gap in r²SCAN+rVV10 was typically 35 to 45% narrower than by G₀W₀ in our tests."], "structure": {"cell": {"a": 6.222, "b": 15.354, "c": 7.411, "beta": 91.26}, "sites": [["C", "4e", 0.01, 0.0522, 0.3473], ["C", "4e", 0.1631, 0.0036, 0.6308], ["C", "4e", 0.1749, 0.0562, 0.4777], ["C", "4e", 0.1874, 0.6438, 0.6322], ["C", "4e", 0.34, 0.587, 0.5751], ["C", "4e", 0.358, 0.1184, 0.4554], ["C", "4e", 0.4767, 0.2084, 0.9595], ["H", "4e", 0.0175, 0.0929, 0.2278], ["H", "4e", 0.0279, 0.6304, 0.6794], ["H", "4e", 0.2893, 0.0072, 0.734], ["H", "4e", 0.3213, 0.5168, 0.5688], ["H", "4e", 0.408, 0.1208, 0.3149], ["H", "4e", 0.495, 0.1018, 0.5435], ["N", "4e", 0.4702, 0.1235, 0.9776], ["S", "4e", 0.2609, 0.2265, 0.5162], ["S", "4e", 0.2826, 0.7516, 0.1206]], "relaxed_in": "r²SCAN+rVV10", "starting_structure": "a measured one from the Crystallography Open Database"}, "values": {"r²SCAN_gap_without_the_coupling_eV": 3.36, "r²SCAN_gap_with_the_coupling_eV": 3.36, "valence_top_at": "near k = (0.17, 0, 0.17)", "conduction_bottom_at": "near k = (0.21, 0, −0.04)", "valence_spin_splitting_meV": 0, "valence_spin_splitting_coefficient_α_eV_Å": 0, "conduction_spin_splitting_meV": 0, "conduction_spin_splitting_coefficient_α_eV_Å": 0}, "ground_state": {"method": "r²SCAN+rVV10", "program": "dft", "energy_above_hull_meV_per_atom": 222, "magnetic_order": "none"}, "notes_on_the_results": {"notes": ["Without the coupling, neither edge is a threefold level that lies clear of the other bands, so no split-off energy is given.", "The remaining notes are on the crystal's structure and ground state.", "Its volume ends 6% smaller than in the measured structure from which it began. The calculation leaves out thermal and zero-point expansion."]}, "run_times": {"this_property": ["r²SCAN single point, 2 runs (64 atoms): 14 s (18 k-points) and 29 s (60 k-points) on 16 vCPUs (Intel Xeon).", "r²SCAN single point with band energies, 2 runs (64 atoms, 18 k-points): 27 s (bands at 21 k-points) and 56 s (bands at 46 k-points) on 16 vCPUs (Intel Xeon).", "r²SCAN+SOC single point with band energies (64 atoms, 18 k-points, with a search for the band edges over many further k-points): 74 s on 16 vCPUs (Intel Xeon).", "Together these used 53 vCPU-minutes."]}}